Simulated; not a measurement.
{"material": "amorphous SiO₂/largely crystalline HfO₂ with an oxide layer of 50% Mo and 50% Y", "family": "dipole layers between amorphous silica and largely crystalline hafnia", "design": {"dopant": "Y", "codopant": "Mo", "share": 50}, "added_cations_1e14_per_cm2": {"Mo": 3.63, "Y": 3.63}, "method": "Learned potentials made this structure. NEP89 quenched the two films, and PET-MAD relaxed them, and then, with every mass set to 25 u, melted the middle of the stack at 5000 K, held it at 3200 K for 4.5 ps, cooled it to 1400 K in 9 ps and then to 100 K, and relaxed it. r²SCAN at 500 eV (PAW, Γ point, dipole correction) then relaxed it for up to 12 steps, towards 0.12 eV/Å. Atoms tagged 0 stayed where the potentials put them, and those tagged 2 moved as one body. The undoped stacks' and crystalline oxides' values were calculated beforehand in the DFT code, with the same PAW files. A threshold shift is the vacuum step of a blank, which is the same stack with a layer of HfO₂, less this stack's.", "check_against_measurements": "This method missed its check: for six elements, differences between mean shifts were 0.32 V off, where 0.25 was allowed and predicting no change gives 0.44. That supports a large change's direction, and not its size. The other quantities are unchecked. No measured shift was compared for Mo. Measured with Y alone, in other stacks: −0.14 V for 0.1 nm of its oxide, and −0.22 V for 0.7 nm (Zheng et al., IEEE Transactions on Electron Devices, 2022).", "limits": "There is no silicon channel, gate metal or fixed charge, and the layer was put at the interface by hand. The potentials have no explicit long-range electrostatics. PET-MAD's energies favour large dipoles more than r²SCAN's do, so it probably exaggerates differences between layers. The slab's free faces can set its gap. The melt's height is fixed by an assumed volume for each oxide, which the added thickness mostly repeats.", "note": "This is one small glass. Its step scatters from glass to glass by 0.6 to 1.2 V, depending on the layer, so only the mean of many is a prediction. A state's shares are as the DFT code divides it among the atoms, and another division would give other shares.", "zero_of_the_shifts": "The blank only adds HfO₂ to HfO₂, which should shift nothing, yet its vacuum step lies 0.26 ± 0.05 V from that of the stack with no layer, for an unknown cause. So the zero of these shifts is unsure by about that much, and those from the blank were mostly more negative than the measured ones. This layer's mean shift is negative from the blank and positive from the stack with no layer, so the calculation doesn't show which way it moves a threshold.", "threshold_shift_of_all_cells_V": {"mean": -0.226, "standard_error": 0.074, "cells": 128, "mean_from_the_stack_with_no_layer": 0.039}, "r2SCAN": {"vacuum_step_hafnia_less_silica_eV": -1.626, "slab_gap_eV": 2.438, "highest_filled_state_shares": {"O": 0.94, "Si": 0.0, "Hf": 0.05, "Y": 0.0, "Mo": 0.0}, "lowest_empty_state_shares": {"O": 0.37, "Si": 0.02, "Hf": 0.01, "Y": 0.01, "Mo": 0.6}, "threshold_shift_V": -0.019, "largest_force_left_eV_per_angstrom": 0.099, "dopants": {"Mo": {"effective_coordination_number": 4.25, "oxygen_bond_angstrom": 1.799, "share_of_its_oxygens_on_Si": 0.24, "share_of_its_oxygens_on_Hf": 0.41}, "Y": {"effective_coordination_number": 5.58, "oxygen_bond_angstrom": 2.253, "share_of_its_oxygens_on_Si": 0.15, "share_of_its_oxygens_on_Hf": 0.7}}, "Si_O_Si_bridges": 44, "oxygens_on_one_Si": 8, "O_O_bonds": 0}, "structure_from_the_learned_potentials": {"cell_angstrom": [10.5, 10.5, 30.0], "elements": "O O O O O O Si Si Si O O O Si O Si Si Si Si O O O O O Si O O O Si O O Si O O O Si O O O Si O O Si O O O O O Si Si O Si O O O O O Si O O Si O Si O Si Si Si O O Si O O O O Hf Hf O Hf Hf O O Hf O O O Hf O O O O O O O Hf O Hf O O O O O Hf Hf O O O Hf Hf Hf O Hf O Hf O O O Hf O Hf O O O O O Hf O O O O O Hf O O Hf O Hf O O O Hf O O Hf Hf O Y O O Mo O Mo O O O O O O O O O O O Y O O Y O Y O Mo Mo", "tags": "11001100000011010001100001110101101101101100000100001011100001010101011112222112122221212122212121222122211211112112121221211112221211111111221211111111111111111111111111", "positions_angstrom": [[8.786, 0.144, 14.478], [2.361, 3.23, 11.328], [2.245, 6.961, 5.93], [9.739, 0.756, 5.144], [9.882, 9.876, 12.139], [6.359, 8.737, 10.486], [4.377, 3.445, 6.712], [8.325, 4.834, 6.492], [2.793, 5.748, 6.859], [3.972, 4.904, 6.079], [1.731, 2.239, 8.782], [9.006, 8.667, 5.471], [6.178, 10.028, 11.467], [3.303, 9.319, 14.291], [6.05, 4.673, 8.72], [8.711, 9.641, 13.213], [5.438, 9.182, 6.548], [8.047, 7.608, 6.268], [8.058, 1.578, 6.914], [0.634, 1.303, 10.963], [1.736, 6.161, 10.408], [2.16, 9.079, 7.681], [0.265, 2.458, 6.72], [9.608, 6.411, 8.503], [4.755, 3.789, 8.272], [6.734, 3.544, 9.711], [4.024, 7.719, 10.158], [0.672, 10.21, 11.237], [3.973, 8.956, 5.873], [0.323, 1.803, 16.885], [6.451, 1.424, 6.792], [6.628, 0.923, 10.752], [0.217, 5.299, 12.414], [10.213, 9.863, 7.351], [0.365, 5.364, 10.788], [0.23, 3.863, 10.187], [1.187, 9.284, 5.273], [4.032, 5.032, 10.367], [3.947, 3.632, 11.217], [9.506, 5.06, 7.605], [9.597, 6.121, 10.094], [8.084, 7.012, 14.576], [5.422, 9.258, 8.191], [1.712, 4.614, 7.33], [3.032, 2.526, 6.598], [6.487, 8.022, 6.142], [5.645, 2.652, 6.08], [3.24, 6.34, 9.807], [9.346, 2.083, 6.054], [3.34, 6.514, 8.171], [2.411, 8.58, 6.145], [6.914, 4.845, 7.339], [7.221, 9.831, 12.661], [8.411, 7.38, 7.877], [0.563, 9.45, 9.818], [3.8, 5.728, 14.912], [1.26, 2.613, 10.3], [0.404, 7.352, 8.274], [8.251, 6.157, 5.555], [1.647, 2.975, 7.353], [6.047, 0.08, 5.988], [3.273, 10.303, 12.881], [5.942, 1.275, 8.325], [5.987, 2.038, 9.769], [10.173, 9.781, 5.73], [5.466, 7.97, 9.371], [8.738, 3.546, 5.57], [5.952, 6.352, 9.09], [0.667, 8.96, 8.295], [4.539, 2.355, 10.414], [2.043, 9.744, 11.966], [4.681, 10.092, 12.104], [2.017, 6.795, 21.252], [2.029, 4.398, 23.324], [9.026, 4.392, 23.33], [0.277, 0.257, 23.032], [0.282, 6.982, 24.425], [7.298, 3.09, 20.726], [5.495, 9.33, 21.277], [7.28, 5.507, 23.045], [7.245, 8.001, 20.71], [7.28, 0.258, 23.039], [5.531, 5.838, 24.856], [0.261, 2.978, 22.841], [3.778, 1.729, 24.425], [9.094, 4.151, 21.172], [2.027, 0.589, 24.842], [5.787, 1.714, 20.629], [5.526, 3.026, 24.81], [3.404, 1.12, 19.889], [2.037, 8.282, 24.788], [3.796, 8.231, 22.837], [0.273, 1.73, 24.424], [7.192, 7.093, 18.744], [3.787, 6.984, 24.425], [10.341, 3.635, 18.738], [9.033, 8.279, 24.802], [7.324, 4.132, 19.039], [2.033, 5.842, 24.848], [2.021, 3.028, 24.791], [5.532, 9.644, 23.321], [0.339, 7.78, 20.783], [9.029, 0.584, 24.85], [3.782, 0.258, 23.03], [5.537, 8.28, 24.8], [2.026, 10.231, 19.298], [1.914, 6.102, 17.852], [5.532, 4.393, 23.333], [5.533, 6.86, 20.796], [8.928, 1.31, 16.014], [0.587, 1.108, 19.788], [5.218, 0.043, 19.704], [5.524, 0.583, 24.848], [7.212, 9.642, 19.437], [2.02, 3.62, 20.959], [7.276, 1.73, 24.432], [4.529, 3.449, 18.769], [9.028, 9.643, 23.323], [10.338, 5.383, 16.915], [9.035, 5.836, 24.854], [3.786, 2.979, 22.844], [8.805, 5.573, 14.329], [3.784, 5.506, 23.04], [9.251, 10.481, 19.49], [2.071, 7.526, 16.454], [1.996, 9.36, 21.146], [8.732, 1.712, 20.361], [9.02, 3.027, 24.808], [7.274, 2.977, 22.847], [2.03, 9.648, 23.317], [9.095, 9.387, 21.19], [0.278, 5.504, 23.039], [3.684, 7.722, 20.798], [3.487, 6.365, 18.972], [0.146, 2.877, 20.662], [3.78, 9.081, 19.256], [0.293, 9.104, 19.138], [2.123, 4.146, 17.184], [3.934, 2.929, 20.619], [5.498, 4.208, 21.176], [0.276, 8.229, 22.839], [7.284, 6.984, 24.432], [5.501, 2.414, 17.22], [7.286, 8.228, 22.842], [6.988, 8.908, 17.333], [4.529, 3.85, 12.668], [8.806, 8.066, 13.619], [2.194, 9.195, 15.762], [2.96, 1.248, 13.421], [5.295, 6.308, 15.525], [4.284, 2.474, 15.833], [5.79, 5.087, 16.713], [7.249, 2.179, 16.368], [9.391, 2.999, 13.004], [0.665, 9.565, 15.188], [8.969, 6.881, 20.709], [8.002, 7.502, 16.083], [9.477, 3.352, 15.612], [0.538, 6.454, 19.152], [5.557, 0.458, 17.767], [6.498, 6.635, 14.155], [5.536, 5.484, 19.064], [2.429, 10.248, 17.173], [1.134, 3.95, 14.685], [3.231, 3.19, 14.187], [5.085, 7.832, 16.4], [8.977, 5.633, 18.865], [8.725, 10.446, 17.492], [10.031, 4.289, 13.856], [0.404, 3.624, 16.945]]}, "structure_after_r2SCAN": {"cell_angstrom": [10.5, 10.5, 30.0], "elements": "O O O O O O Si Si Si O O O Si O Si Si Si Si O O O O O Si O O O Si O O Si O O O Si O O O Si O O Si O O O O O Si Si O Si O O O O O Si O O Si O Si O Si Si Si O O Si O O O O Hf Hf O Hf Hf O O Hf O O O Hf O O O O O O O Hf O Hf O O O O O Hf Hf O O O Hf Hf Hf O Hf O Hf O O O Hf O Hf O O O O O Hf O O O O O Hf O O Hf O Hf O O O Hf O O Hf Hf O Y O O Mo O Mo O O O O O O O O O O O Y O O Y O Y O Mo Mo", "tags": "11001100000011010001100001110101101101101100000100001011100001010101011112222112122221212122212121222122211211112112121221211112221211111111221211111111111111111111111111", "positions_angstrom": [[8.888, -0.214, 14.586], [2.388, 3.186, 11.299], [2.245, 6.961, 5.93], [9.739, 0.756, 5.144], [10.074, 9.819, 12.222], [6.417, 8.726, 10.456], [4.377, 3.445, 6.712], [8.325, 4.834, 6.492], [2.793, 5.748, 6.859], [3.972, 4.904, 6.079], [1.731, 2.239, 8.782], [9.006, 8.667, 5.471], [6.321, 10.017, 11.443], [3.457, 9.257, 14.21], [6.05, 4.673, 8.72], [8.857, 9.449, 13.201], [5.438, 9.182, 6.548], [8.047, 7.608, 6.268], [8.058, 1.578, 6.914], [0.617, 1.298, 10.93], [1.763, 6.172, 10.371], [2.16, 9.079, 7.681], [0.265, 2.458, 6.72], [9.608, 6.411, 8.503], [4.755, 3.789, 8.272], [6.758, 3.546, 9.698], [4.058, 7.711, 10.162], [0.773, 10.223, 11.23], [3.973, 8.956, 5.873], [0.951, 1.595, 16.862], [6.451, 1.424, 6.792], [6.734, 0.922, 10.729], [0.374, 5.288, 12.387], [10.213, 9.863, 7.351], [0.405, 5.37, 10.759], [0.25, 3.867, 10.171], [1.187, 9.284, 5.273], [4.047, 5.014, 10.367], [3.957, 3.619, 11.232], [9.506, 5.06, 7.605], [9.615, 6.121, 10.098], [8.415, 6.752, 14.477], [5.422, 9.258, 8.191], [1.712, 4.614, 7.33], [3.032, 2.526, 6.598], [6.487, 8.022, 6.142], [5.645, 2.652, 6.08], [3.276, 6.332, 9.801], [9.346, 2.083, 6.054], [3.34, 6.514, 8.171], [2.411, 8.58, 6.145], [6.914, 4.845, 7.339], [7.405, 9.749, 12.592], [8.411, 7.38, 7.877], [0.618, 9.434, 9.83], [4.168, 5.559, 15.26], [1.265, 2.608, 10.291], [0.404, 7.352, 8.274], [8.251, 6.157, 5.555], [1.647, 2.975, 7.353], [6.047, 0.08, 5.988], [3.439, 10.348, 12.879], [5.942, 1.275, 8.325], [6.032, 2.033, 9.772], [10.173, 9.781, 5.73], [5.488, 7.97, 9.364], [8.738, 3.546, 5.57], [5.96, 6.349, 9.088], [0.667, 8.96, 8.295], [4.604, 2.344, 10.459], [2.204, 9.888, 11.922], [4.843, 10.121, 12.113], [2.628, 6.503, 21.147], [2.639, 4.08, 23.275], [9.636, 4.074, 23.281], [0.888, -0.061, 22.983], [0.893, 6.664, 24.376], [7.918, 2.863, 20.674], [6.104, 9.065, 21.222], [7.891, 5.189, 22.996], [7.848, 7.753, 20.636], [7.891, -0.06, 22.99], [6.142, 5.52, 24.807], [0.872, 2.661, 22.792], [4.389, 1.411, 24.376], [9.697, 3.887, 21.153], [2.638, 0.271, 24.793], [6.412, 1.482, 20.539], [6.136, 2.708, 24.761], [4.013, 0.867, 19.904], [2.648, 7.964, 24.739], [4.407, 7.913, 22.788], [0.884, 1.412, 24.375], [7.776, 6.9, 18.683], [4.398, 6.666, 24.376], [10.928, 3.441, 18.688], [9.643, 7.961, 24.753], [7.923, 3.932, 18.999], [2.644, 5.524, 24.799], [2.631, 2.71, 24.742], [6.143, 9.326, 23.272], [0.954, 7.498, 20.704], [9.639, 0.266, 24.801], [4.392, -0.06, 22.981], [6.148, 7.962, 24.751], [2.638, 10.007, 19.29], [2.485, 5.935, 17.644], [6.142, 4.075, 23.284], [6.115, 6.611, 20.731], [9.605, 0.978, 15.981], [1.197, 0.872, 19.782], [5.833, -0.201, 19.669], [6.134, 0.266, 24.799], [7.817, 9.423, 19.4], [2.629, 3.366, 20.932], [7.887, 1.412, 24.383], [5.124, 3.212, 18.717], [9.638, 9.325, 23.274], [10.886, 5.19, 16.822], [9.646, 5.518, 24.805], [4.397, 2.661, 22.795], [9.15, 5.311, 14.361], [4.395, 5.188, 22.991], [9.866, 10.24, 19.468], [2.322, 7.518, 16.358], [2.615, 9.069, 21.104], [9.336, 1.491, 20.274], [9.63, 2.709, 24.759], [7.885, 2.659, 22.798], [2.641, 9.33, 23.268], [9.691, 9.109, 21.139], [0.889, 5.186, 22.99], [4.27, 7.474, 20.727], [4.05, 6.169, 18.786], [0.75, 2.655, 20.607], [4.376, 8.859, 19.2], [0.923, 8.875, 19.103], [2.683, 3.935, 17.042], [4.543, 2.682, 20.569], [6.105, 3.953, 21.13], [0.887, 7.911, 22.79], [7.895, 6.666, 24.383], [6.221, 2.179, 17.233], [7.897, 7.91, 22.793], [7.572, 8.771, 17.259], [4.564, 3.881, 12.667], [8.98, 7.833, 13.439], [2.466, 9.201, 15.75], [3.197, 1.25, 13.565], [5.761, 6.153, 15.622], [5.191, 2.321, 15.704], [6.424, 4.941, 16.721], [8.049, 1.91, 16.615], [9.908, 2.789, 12.976], [0.922, 9.808, 15.359], [9.58, 6.622, 20.608], [8.404, 7.282, 15.971], [10.048, 3.092, 15.574], [1.173, 6.243, 19.015], [6.156, 0.214, 17.722], [6.815, 6.366, 14.122], [6.107, 5.255, 19.023], [3.001, 10.14, 17.142], [1.608, 3.91, 14.551], [3.736, 3.127, 14.424], [5.607, 7.689, 16.462], [9.551, 5.453, 18.723], [9.395, 10.155, 17.478], [10.471, 4.13, 13.808], [0.938, 3.417, 16.891]]}, "run_times": ["melt and quench of 2 cells with the learned potential PET-MAD, 64 runs (170 atoms): 2,051 to 5,493 s each on 4 vCPUs (AMD EPYC, Intel Xeon).", "r²SCAN relaxation, 128 runs (170 atoms): 131 to 1,350 s each on 16 vCPUs (AMD EPYC, Intel Xeon).", "HSE06 single point, 4 runs (170 atoms): 487 to 845 s each on 16 vCPUs (AMD EPYC, Intel Xeon)."]}